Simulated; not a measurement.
{"formula": "BaSrCa4", "space_group": "F-43m", "property": "optical response and colour of a metal", "method": {"name": "r²SCAN", "program": "dft", "known_error": "In our tests on 21 metals, its reflectance near 633 nm missed the measured one by 4 percentage points in the median, but by 19 to 28 in copper, TiN and AuAl₂, and in an earlier test by 38 in VN."}, "notes": ["The spectrum is that of independent particles, without local fields or spin–orbit coupling. The free electrons' damping isn't calculated, but taken as 0.1 eV. The transitions between bands are smeared by 0.1 eV, and their lifetimes, which would smooth peaks and dips, are left out.", "A reflectance is a flat surface's at normal incidence, and the colour is that of its mirror reflection in daylight. They and ε are means over polarisations. The film is free-standing and has that mean ε, and the sunlight is AM1.5G. The sphere is far smaller than the wavelength, and a value for a range is a mean over photon energy.", "These are the figures of the magnetic order that is given, and can change much with that order. The plasma energy and colour can be far off if the moments are false.", "The lowest plasmon is taken as the first energy at which ε₁ rises through zero with an ε₂ under 2, or under 5 if that zero is sharp. The strongest peak of energy loss can lie far higher."], "caution": "The crystal's structure or ground state is in some doubt; see the notes after the results.", "values": {"unscreened_plasma_energy_of_free_electrons_eV": 0.99, "lowest_plasmon_eV": 3.68, "interband_onset_eV": null, "width_of_clear_window_above_plasmon_eV": 0.0, "reflectance_percent": {"450 nm": 68, "550 nm": 73, "633 nm": 71, "650 nm": 70}, "permittivity_at_633_nm": {"ε1": -8.8, "ε2": 6.4}, "interband_ε2": {"0.5 eV": 49, "0.75 eV": 67, "1 eV": 37, "1.25 eV": 19, "1.5 eV": 13, "2 eV": 5.8, "3 eV": 1.2, "5 eV": 2.7}, "plasmonic_quality_−ε1/ε2_at_633_nm": 1.4, "colour_CIELAB": {"L*": 88, "a*": -3, "b*": 4, "C*": 4}, "sunlight_absorbed_by_an_opaque_piece_percent": 31, "daylight_through_a_10_nm_film_percent": 61, "absorption_of_a_small_sphere_in_water_um2_per_um3": {"400 to 700 nm": 85, "700 to 1350 nm": 7.0}, "mean_interband_ε2_from_800_to_2500_nm": 38}, "structure": {"cell": {"a": 10.719}, "sites": [["Ba", "4a", 0, 0, 0], ["Sr", "4c", 0.25, 0.25, 0.25], ["Ca", "16e", 0.6247, 0.6247, 0.6247]], "relaxed_in": "r²SCAN", "starting_structure": "a calculated one from the Alexandria database"}, "ground_state": {"method": "r²SCAN", "program": "dft", "energy_above_hull_meV_per_atom": 0, "magnetic_order": "ferrimagnetic"}, "notes_on_the_results": {"notes": ["With the transitions between bands, the lowest plasmon lies at 3.68 eV, where the mean ε₁ rises through zero and ε₂, with the free electrons' part, is 1.1.", "Up to 8 eV, the mean ε₂ of the transitions between bands has local peaks of 69 at 0.7 eV and 2.9 at 5.4 eV. It is already over 1 at 0.3 eV, the lowest energy that is looked at, so no onset is given. But it falls under 1 higher up. Counting only energies below 5 eV, it stays there longest from 3.22 eV, and that stretch ends at 3.62 eV. It is over 1 at the plasmon, so no clear window, in which it would stay under 1, opens there.", "Between 0.5 and 5 eV, a small sphere of it in water absorbs with its most prominent peak at 2.80 eV, where its cross-section for each volume is 176 μm² per μm³ and ε is −3.0 + 1.5i. The sphere's plasmon needs ε₁ near −3.5 and a small ε₂.", "The remaining notes are on the crystal's structure and ground state.", "DFT often gives a metal weak moments that the real one lacks, so this one's may not be real."]}, "run_times": {"this_property": ["r²SCAN single point with independent-particle optics (6 atoms, 7×7×7 k-mesh, 141 bands, k·p interpolation between the k-points, spin-polarised): 2.0 min on 4 vCPUs (AMD EPYC)."]}}